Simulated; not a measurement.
{"formula": "Fe2CrO4", "space_group": "P4_1", "property": "refractive index and optical absorption", "method": {"name": "r²SCAN+U by independent particles, moved to HSE06's gap, without excitons, local fields, phonons or spin–orbit coupling", "program": "dft", "known_error": "We have no test on magnets, and in our tests on 54 other crystals with direct gaps over 1.2 eV, it missed the refractive index measured below the gap by 3% on average."}, "notes": ["In a magnet one shift for all transitions is crude, and those within an ion's own shell, which colour many such crystals, are missing.", "The onsets share the error of HSE06's gap. In our tests on 44 magnetic insulators of 3d metals, HSE06 missed the measured gap, mostly an edge of absorption, by 0.7 eV on average, and was usually too wide.", "The remaining notes are on the crystal's structure and ground state.", "In our tests on oxides, the gap in r²SCAN with a U missed measured ones by 0.5 eV on average, and was about as often too wide as too narrow.", "r²SCAN+U can choose the wrong magnetic order, or give one to a crystal that really has none.", "With a U, an order of the d orbitals can distort a crystal far more than it really does."], "structure": {"cell": {"a": 5.94, "c": 8.389}, "sites": [["Fe", "4a", 0.0019, 0.242, 0], ["Fe", "4a", 0.2544, 0.2585, 0.3772], ["Cr", "4a", 0.247, 0.4999, 0.7529], ["O", "4a", 0.0079, 0.2697, 0.7482], ["O", "4a", 0.0179, 0.7423, 0.7586], ["O", "4a", 0.2563, 0.5196, 0.5143], ["O", "4a", 0.2673, 0.4894, 0.9889]], "relaxed_in": "r²SCAN+U (U = 2.5 eV on Fe and 1 eV on Cr)", "starting_structure": "a calculated one from the Open Quantum Materials Database"}, "values": {"refractive_index_at_long_wavelengths": 2.29, "electronic_permittivity": 5.22, "refractive_index_at_589_nm": 2.45, "refractive_index_at_589_nm_by_polarisation": {"across c": 2.45, "along c": 2.44}, "birefringence_at_long_wavelengths": 0.011, "birefringence_at_589_nm": 0.009, "abbe_number": null, "onset_of_direct_absorption_at_1_per_μm_eV": 2.84, "onset_above_band_gap_eV": 1.1, "onset_of_direct_absorption_at_10_per_μm_eV": 3.05, "direct_absorption_at_589_nm_per_μm": 0, "efficiency_of_an_ideal_solar_cell_0.5_μm_thick_by_direct_absorption_percent": 3.6}, "ground_state": {"method": "r²SCAN+U", "program": "dft", "energy_above_hull_meV_per_atom": 4, "magnetic_order": "ferrimagnetic"}, "notes_on_the_results": {"notes": ["Every transition is moved up by 0.82 eV, which makes the least direct gap 2.78 eV, as in HSE06. The band gap in HSE06 is 1.75 eV, and without a phonon or the flip of a spin nothing is absorbed between the two.", "The transition across r²SCAN+U's least direct gap, at Γ, is weak: its Kane energy 2|p|²/m is 0.06 eV, as a mean over polarisations (0.00 across c and 0.18 along c). The first transition at that point whose mean Kane energy is 1 eV or more lies 2.66 eV higher.", "The polarisations' onsets lie close together: their spread, from where one reaches 1 per μm to where all do, is 0.02 eV.", "Up to 10 eV, the mean ε₂, smoothed by 0.1 eV, has peaks of 5.1 at 3.6 eV and 6.9 at 7.4 eV.", "The mean index rises by 0.1848 from 656 to 486 nm, for an Abbe number of 7.9, which doesn't count, since with the flip of a spin the crystal could absorb some of that light across its band gap.", "Sunlight (AM1.5G) offers 21.2 mA/cm² above the band gap of 1.75 eV, of which a film 500 nm thick on a mirror, with no reflection at its front, absorbs 2.8 by direct transitions. With only the radiative loss of a perfect absorber with that gap, a film's efficiency would be 3.6%.", "The remaining notes are on the crystal's structure and ground state.", "The crystal's structure is within 0.1 Å of space group P4_122.", "The crystal's relaxation began in space group P4_122 with 28 atoms in the primitive cell, and didn't keep that symmetry."]}, "run_times": {"this_property": ["HSE06 single point with band energies (28 atoms, 32 k-points, bands at 2 k-points, spin-polarised): 5.4 min on 16 vCPUs (Intel Xeon).", "r²SCAN+U single point with independent-particle optics (28 atoms, 150 k-points, 75-point k-mesh for the optics, 275 bands, k·p interpolation between the k-points, spin-polarised): 3.7 min on 16 vCPUs (Intel Xeon).", "r²SCAN+U single point with independent-particle optics (28 atoms, 150 k-points, 1 k-point for the optics, 98 empty bands, spin-polarised): 5.3 min on 16 vCPUs (Intel Xeon).", "Together these used 3.9 vCPU-hours."]}}